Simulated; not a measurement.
{"formula": "LuCu2O4", "space_group": "I4_1/a", "property": "band gap", "method": {"name": "HSE06, without phonons or spin–orbit coupling", "program": "dft", "known_error": "In our tests on nine magnetic oxides of copper, HSE06's gap was always wider than the measured one, by 1.4 eV on average."}, "notes": ["HSE06's band edges were sought on its k-mesh, at points where the ground state's bands lie at or near their edges, and where its own levels pointed to a narrower gap. So a place that symmetry doesn't fix is usually taken from those bands, and is only rough.", "HSE06 can hold up moments and open a false gap in a compound of more than divalent copper that is really a metal.", "Coordinates of k are in the reciprocal axes of the conventional cell.", "The remaining notes are on the crystal's structure and ground state.", "r²SCAN can choose the wrong magnetic order, or give one to a crystal that really has none."], "caution": "The crystal's structure or ground state is in some doubt; see the notes after the results.", "structure": {"origin_choice": 2, "cell": {"a": 5.569, "c": 9.492}, "sites": [["Lu", "4a", 0, 0.25, 0.125], ["Cu", "8d", 0, 0, 0.5], ["O", "16f", 0.1486, 0.0455, 0.3224]], "relaxed_in": "r²SCAN", "starting_structure": "a calculated one from the Materials Project"}, "values": {"band_gap_eV": 1.84, "gap_type": "indirect", "valence_top_at": "near k = (0.04, 0.27, 0.76)", "conduction_bottom_at": "zone-boundary point k = (0, 0, 1)", "least_direct_gap_eV": 1.89, "least_direct_gap_at": "near k = (0.16, 0.05, 1)", "sizes_of_the_largest_moments_within_atomic_spheres_μB": {"Cu": 0.7}}, "ground_state": {"method": "r²SCAN", "program": "dft", "energy_above_hull_meV_per_atom": 0, "band_gap_eV": 0.38, "magnetic_order": "antiferromagnetic"}, "notes_on_the_results": {"notes": ["The remaining notes are on the crystal's structure and ground state.", "In its magnetic order, a distortion strains the crystal by up to 1.8% and shifts atoms by up to 0.05 Å, which is averaged out in the structure that is given."]}, "run_times": {"this_property": ["HSE06 single point with band energies (14 atoms, 60 k-points, bands at 7 k-points, spin-polarised): 55 s on 16 vCPUs (AMD EPYC)."]}}